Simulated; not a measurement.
{"formula": "Ba2LaInTe5", "space_group": "Cmc2_1", "property": "surface energy and band edges", "of": {"face": "(0 2 1)", "terminations": ["Te, with Te at 1.15 Å and 2 Ba at 1.28 Å beneath it as cut", "Te, with Te at 0.23 Å and Ba at 1.35 Å beneath it as cut"]}, "method": {"name": "r²SCAN+rVV10 on a slab", "program": "dft"}, "notes": ["The cut breaks 11.1 Ba–Te (3.47 to 3.86 Å) bonds per nm², for the two new faces together.", "The slab's two sides differ, so its energy and stress are their means, and any pair of numbers is in the order of the terminations.", "The slab is bare and stoichiometric. A learned potential (PET-OMat) chose its cut.", "The values leave out spin–orbit coupling.", "The remaining notes are on the crystal's structure and ground state.", "Without spin–orbit coupling, a narrow gap in r²SCAN+rVV10 of a compound of Sb, Te, Hg or Tl can be too wide as well as too narrow.", "With spin–orbit coupling a gap in r²SCAN+rVV10 is usually too narrow, so it needn't be nearer the real one than the gap without."], "caution": "Some of these results are doubtful; see the notes after them.", "structure": {"cell": {"a": 4.631, "b": 20.497, "c": 14.202}, "sites": [["Ba", "4a", 0, 0.1173, 0], ["Ba", "4a", 0, 0.1267, 0.3629], ["La", "4a", 0, 0.2083, 0.664], ["In", "4a", 0, 0.4439, 0.2479], ["Te", "4a", 0, 0.0449, 0.6323], ["Te", "4a", 0, 0.2929, 0.0118], ["Te", "4a", 0, 0.3129, 0.3241], ["Te", "4a", 0, 0.3604, 0.6796], ["Te", "4a", 0, 0.496, 0.9203]], "relaxed_in": "r²SCAN+rVV10", "starting_structure": "a calculated one from the Alexandria database", "slab": {"atoms": 54, "thickness_A": 24.9, "surface_cell": {"a": 4.63, "b": 17.67, "gamma": 82.5}}}, "values": {"mean_surface_energy_J_per_m2": null, "ionisation_energy_eV": null, "electron_affinity_eV": null}, "ground_state": {"method": "r²SCAN+rVV10", "program": "dft", "energy_above_hull_meV_per_atom": 0, "magnetic_order": "none"}, "notes_on_the_results": {"notes": ["As cut, the slab has an electric field inside, from a polar cut or from charge that passes between its sides, and it wasn't relaxed. Another termination of this face needn't have one. Such a field tilts a slab's levels, and makes its energy depend on its thickness. So its figures are unreliable, and none is given as a value."], "on_the_method": {"known_error": "None applies, since it gives no value."}}, "run_times": {"this_property": ["The learned potential PET-OMat, first guess at the structure, which DFT may not use (18 atoms): 9 s on 4 vCPUs (AMD EPYC).", "The learned potential PET-OMat, screening and relaxations of candidate slabs, 4 runs (at most 128 atoms): from 78 s (1 face) to 9.2 min (15 faces) on 16 vCPUs (AMD EPYC), summing to 14 min.", "r²SCAN+rVV10 relaxation in a fixed cell, 8 runs (cell with vacuum): from 26 s (18 atoms, 10 k-points, 6 steps) to 9.1 min (144 atoms, 4 k-points, 12 steps) on 16 vCPUs, summing to 29 min.", "r²SCAN+rVV10 single point, 4 runs (18 atoms, cell with vacuum): from 35 s (8 k-points) to 1.9 min (14 k-points) on 4 vCPUs, summing to 4.5 min.", "r²SCAN+rVV10 single point, 19 runs: from 18 s (18 atoms, 60 k-points) to 3.9 min (108 atoms, 8 k-points, cell with vacuum) on 16 vCPUs, summing to 28 min.", "r²SCAN+rVV10 single point (108 atoms, 24 k-points, cell with vacuum): 13 min on 32 vCPUs (Intel Xeon).", "r²SCAN+rVV10 single point with band energies, 4 runs (cell with vacuum): from 68 s (36 atoms, 14 k-points, bands at 18 k-points) to 12 min (144 atoms, 4 k-points, bands at 9 k-points) on 16 vCPUs (AMD EPYC), summing to 26 min.", "r²SCAN+rVV10 single point with band energies, 2 runs (18 atoms, bands at 1 k-point): 25 s (24 k-points) and 43 s (40 k-points) on 4 vCPUs (AMD EPYC).", "HSE06 single point with band energies (18 atoms, 24 k-points, bands at 1 k-point): 50 s on 32 vCPUs (Intel Xeon).", "HSE06 single point, 2 runs (18 atoms, 8 k-points, cell with vacuum): 61 to 72 s each on 16 vCPUs (AMD EPYC).", "Together these used 34 vCPU-hours.", "These runs were for 8 cuts of its faces together."]}}